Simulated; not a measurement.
{"title": "Selective deposition: binding and first reactions of AcOH [acetic acid] on bare Cu(111)", "notation": "A star marks what is bound to the surface. OAc is acetato.", "series": [{"series": "Selective deposition: AcOH [acetic acid] on each surface", "what_changes": "the surface"}, {"series": "Selective deposition: each inhibitor on bare Cu(111)", "what_changes": "the inhibitor"}], "method": {"slab": "The slab was cut from the bulk crystal, with 4 atomic layers. The lowest 2 are held at the bulk's places. For this record DFT relaxed all but the 32 held atoms of the slab's 64 (Cu₆₄), in a periodic cell of 10.07 by 10.07 Å at 120° (0.88 nm²) that is 25 Å high.", "dft": "Plane-wave PAW DFT, with a cutoff of 540 eV (around which the plane waves fade out), a 4×4 mesh of k-points shifted from Γ by 0.5 and 0.5 of a step, Gaussian smearing of 0.2 eV and a dipole correction. Each gas is one molecule in a box, at the same cutoff. Structures were converged on r²SCAN+rVV10's own forces, to 0.03 eV/Å unless a doubt says otherwise, by our optimiser, in which a learned potential only chooses the next point. Each energy is then a single point with a search for lower electronic states, magnetic ones included. The values in optB88-vdW, rev-vdW-DF2 and RPBE are such single points on r²SCAN+rVV10's structures, and not those methods' own minima or saddles. RPBE has no dispersion term, so can put a state that dispersion binds, as it does a large adsorbed molecule, far too high.", "search_for_poses": "Poses of the whole molecule were proposed by the learned potential PET-MAD-S 1.6.0 and another learned potential, from 240 starts and by brief heating. DFT relaxed 6 of the lowest. The bound state is the lowest that stayed whole, of those and of the reactions' own starts, and a lower one may exist.", "search_for_reactions": "The sorts of reaction were chosen by rule, from the molecule's groups and the face's sites. Each was searched with the potential PET-MAD (PET-MAD-S 1.6, learned from r²SCAN without spin), with D3(BJ) added, from many docked starts at a few sites of each kind and from the lowest poses, by climbing from half-made bonds and by driving them. DFT followed the likeliest paths of the likeliest sorts, going by their tops and by how firmly their products are held. A product is its own path's, and a lower one may lie at another site. A saddle has a negative curvature in DFT, and was followed down on both sides. No barrier was searched for between the gas, the bound state and a path's own start. A lower path, or another reaction altogether, may exist.", "warnings": "The optimiser's points go through the program's interface for dynamics, which can warn of a trajectory's energy whenever the search jumps to an unrelated structure. A real change of electronic state at a given structure shows against its single point, and is then listed as a doubt.", "states": "All of these are r²SCAN+rVV10's, unless a key names another method. An atom's number is its place in the cell, and a bonded neighbour is any atom within about 1.3 times the sum of the covalent radii, which at a saddle can be a mere contact. Energies count from the surface before the step, with any arriving gas far away. An imaginary wavenumber is from DFT's curvature along a direction that the optimiser's model gave, so its size is a lower limit. Where a molecule has no bound empty level, its LUMO is a state of its box. A d band's centre is taken from 10 eV below the Fermi level to 5 eV above. The dipole is the whole cell's, and is positive where its positive end is on top. Lists of vibrations hold the other atoms still, and so can give a smaller imaginary one. Positions are those of the molecule and the atoms that hold it, with the vacuum along +z."}, "known_errors": ["This method's transition states missed our check against measurements: r²SCAN+rVV10 put 18 of 19, mostly of small molecules on silicon and metals, lower against the gas than experiments do, and was off by 0.38 eV on average (76% of their mean size, or 3.7 decades in a rate at 250 °C), and rev-vdW-DF2 by 0.30 eV (59%). A second check judged r²SCAN+rVV10's mean errors by pass marks that we fixed beforehand. Its measurements are mostly of small molecules, and its desorptions mostly of weakly bound ones, near 200 K. The 55 free-energy barriers to desorption from metals were 22% off, mostly too high, which passes, but is no better than guessing one value for all (rev-vdW-DF2 was 30% off, mostly too low, and misses). Without Au and Ag r²SCAN+rVV10's error is 32%, which would miss. The 31 on bare oxides and graphite were 18% off, which passes (rev-vdW-DF2 was 29% off, and misses). The 20 prefactors of desorption were 1.5 decades off, mostly too high, which only just passes, but is no better than guessing one value for all. The 16 free-energy barriers to a first reaction on metals were 26% off, mostly too low, which misses (rev-vdW-DF2 was 26% off, mostly too low, and misses). The 14 free-energy barriers to a layer's decomposition on metals were 51% off, mostly too high, which misses, and is no better than guessing one value for all (rev-vdW-DF2 was 50% off, and misses). The worst was four times too high, in a perfect layer that left its fragments no free site, and 3 more layers gave no value. The 10 chances that a precursor reacts at a collision were 4.2 decades off, too high in 8, which misses, and is no better than guessing one value for all (rev-vdW-DF2 was 4.0 decades off, too high in 8, and misses). About half of those references are our estimates from the dose that saturates a face, whereas the calculation is for its best site. The 12 chances that H₂ or CH₄ reacts at a collision with a metal were 1.6 decades off, too high in 12, which passes (rev-vdW-DF2 was 1.0 decades off, too high in 10, and passes). The 43 full layers' densities were 27% off, which misses. On metals the outcome was right for 42 of 43 molecules that react on heating, and 18 of 27 that leave whole, which misses. Another 5 of its slowest cases hadn't ended. No rate was checked for a precursor of Mo, Ru or Hf, on a native oxide, or for any precursor on a layer.", "In r²SCAN+rVV10, 39 bound states moved by 0.02 eV on average (1% of the binding), and by 0.2 eV at most. The tops of 34 fastest reactions moved by 0.11 eV (11% of the barrier): four were lower by 0.1 to 0.5 eV, and three were higher, the worst by 0.8 and 1.2 eV. Once a slower reaction's top fell by 0.5 eV, which made it the fastest. Both searches share their potentials and their rules for sites, so they can miss the same path.", "Outside the rates, energies are electronic ones, extrapolated to no smearing, with no zero-point, thermal or entropy terms and no spin–orbit coupling. They hold for this slab and coverage, and the slab's size wasn't varied for this case.", "The face is one ideal slab, without steps, defects or impurities other than any that its description names, and it carries one such molecule in each cell.", "These are calculated steps on ideal slabs, and no forecast of whether or where a film grows, even where the methods agree. A rule that we built on such steps called 22 of 50 published cases of selective deposition rightly (44%), where always saying “no selectivity” gets 25."], "binding": {"value": {"quantity": "adsorption energy, which is negative where it binds. With its sign turned it's the barrier to desorption, if none lies in the way of adsorption", "eV": {"r²SCAN+rVV10": -0.67, "optB88-vdW": -0.53, "rev-vdW-DF2": -0.47, "RPBE": 0.13}, "agreement": "The slab's 3 methods with dispersion agree on the sign, and span 0.20 eV, or 30% of r²SCAN+rVV10's value. RPBE, without dispersion, has the opposite sign to r²SCAN+rVV10."}, "relaxed_poses_above_the_lowest_in_r²SCAN+rVV10_eV": "0.00, 0.00, 0.00, 0.00, 0.00, 0.00. These are the relaxations' own energies, before any search for a lower magnetic state.", "held_by": "1 bond between its O and the face's Cu", "shortest_distances_Å": {"its O to the face's Cu": 2.08}, "states": {"the surface alone": {"bonded_neighbours_Å": {"Cu60": "9 Cu at 2.50 to 2.52", "Cu64": "9 Cu at 2.50 to 2.52"}, "bader_charges_e": {"Cu60": -0.03, "Cu64": -0.03}, "work_function_eV": 4.93, "d_band_centres_from_the_fermi_level_eV": {"Cu60": -2.64, "Cu64": -2.64}, "dipole_e_Å": 0.0}, "the free molecule": {"bonded_neighbours_Å": {"O67": "C66 1.20", "H72": "O68 0.97"}, "bader_charges_e": {"O67": -1.23, "H72": 0.59}, "homo_lumo_gap_eV": {"r²SCAN+rVV10": 6.05}}, "the bound molecule": {"bonded_neighbours_Å": {"Cu60": "9 Cu at 2.48 to 2.55", "Cu64": "O67 2.08, 9 Cu at 2.53 to 2.58", "O67": "C66 1.23, Cu64 2.08", "H72": "O68 0.99"}, "bader_charges_e": {"Cu60": -0.07, "Cu64": 0.18, "O67": -1.25, "H72": 0.56, "sum over the atoms from the gas": -0.04}, "work_function_eV": 3.83, "dipole_e_Å": 0.54}}, "vibrations": {"method": "r²SCAN+rVV10, harmonic, with imaginary wavenumbers written as negative", "moving_atoms": "C2H4O2", "zero_point_energy_less_the_reactants_eV": -0.0, "wavenumbers_per_cm": [3186, 3173, 3117, 3048, 1682, 1466, 1458, 1411, 1356, 1218, 1055, 1020, 899, 687, 612, 575, 458, 148, 109, 102, 50, 37, 22, -42]}, "positions_Å": "Cu60 -3.81 3.63 12.11; Cu64 -1.28 3.63 12.26; C65 -1.27 3.61 16.69; C66 -1.68 3.38 15.27; O67 -1.01 3.77 14.32; O68 -2.83 2.73 15.16; H69 -2.04 4.19 17.20; H70 -0.32 4.12 16.72; H71 -1.21 2.65 17.20; H72 -3.05 2.61 14.20"}, "reactions": [{"sort": "scission of its O–H bond", "equation": "AcOH → OAc* + H*, by O–H scission", "reacting_bonds": {"where_the_path's_search_began": "with the molecule's H brought to a Cu atom bonded to nine Cu, and its O to a Cu atom bonded to nine Cu", "bonds_to_break": ["O68–H72"], "pairs_that_the_search_drew_together": ["H72–Cu60", "O67–Cu59"]}, "outcome": "One saddle was found on the path.", "values": [{"quantity": "barrier, from the bound molecule to the highest saddle", "eV": {"r²SCAN+rVV10": 0.68, "optB88-vdW": 0.72, "rev-vdW-DF2": 0.71, "RPBE": 0.83}, "agreement": "The slab's 3 methods with dispersion span 0.04 eV, or 6% of r²SCAN+rVV10's value."}, {"quantity": "energy of the highest saddle, from the reactants apart", "eV": {"r²SCAN+rVV10": 0.01, "optB88-vdW": 0.2, "rev-vdW-DF2": 0.24, "RPBE": 0.96}, "agreement": "The slab's 3 methods with dispersion agree on the sign, and span 0.23 eV."}, {"quantity": "reaction energy with all the products on the surface, from the reactants apart", "eV": {"r²SCAN+rVV10": -1.16, "optB88-vdW": -0.79, "rev-vdW-DF2": -0.72, "RPBE": 0.12}, "agreement": "The slab's 3 methods with dispersion agree on the sign, and span 0.44 eV, or 38% of r²SCAN+rVV10's value. RPBE, without dispersion, has the opposite sign to r²SCAN+rVV10."}], "states": [{"state": "the path's start", "is": "a minimum", "energy_eV": -0.67, "lengths_Å": {"O68–H72": 0.99, "H72–Cu60": 2.44, "O67–Cu59": 2.08}, "bonded_neighbours_Å": {"Cu59": "O67 2.08, 9 Cu at 2.53 to 2.58", "Cu60": "9 Cu at 2.48 to 2.55", "O67": "C66 1.23, Cu59 2.08", "O68": "H72 0.99, C66 1.32", "H72": "O68 0.99"}, "bader_charges_e": {"Cu59": 0.18, "Cu60": -0.07, "O67": -1.25, "O68": -1.18, "H72": 0.56, "sum over the atoms from the gas": -0.03}, "work_function_eV": 3.84, "dipole_e_Å": 0.53}, {"state": "the saddle", "is": "a saddle", "energy_eV": 0.01, "lengths_Å": {"O68–H72": 1.51, "H72–Cu60": 1.79, "O67–Cu59": 1.95}, "imaginary_wavenumber_per_cm": 999, "bonded_neighbours_Å": {"Cu59": "O67 1.95, 9 Cu at 2.54 to 2.57", "Cu60": "H72 1.79, 9 Cu at 2.47 to 2.56", "O67": "C66 1.27, Cu59 1.95", "O68": "C66 1.26", "H72": "Cu64 1.78, Cu60 1.79"}, "bader_charges_e": {"Cu59": 0.24, "Cu60": 0.05, "O67": -1.24, "O68": -1.16, "H72": 0.04, "sum over the atoms from the gas": -0.54}, "work_function_eV": 4.51, "dipole_e_Å": 0.21, "other_bonds_since_the_reactants": "Cu64–H72 formed"}, {"state": "the path's end", "is": "a minimum", "energy_eV": -1.16, "lengths_Å": {"O68–H72": 3.82, "H72–Cu60": 1.74, "O67–Cu59": 1.96}, "bonded_neighbours_Å": {"Cu59": "O67 1.96, 9 Cu at 2.50 to 2.61", "Cu60": "H72 1.74, 9 Cu at 2.50 to 2.57", "O67": "C66 1.26, Cu59 1.96", "O68": "C66 1.27, Cu63 1.96", "H72": "Cu61 1.72, Cu64 1.73, Cu60 1.74"}, "bader_charges_e": {"Cu59": 0.23, "Cu60": 0.1, "O67": -1.23, "O68": -1.23, "H72": -0.3, "sum over the atoms from the gas": -0.95}, "work_function_eV": 4.44, "dipole_e_Å": 0.25, "other_bonds_since_the_reactants": "Cu61–H72, Cu63–O68 and Cu64–H72 formed"}], "vibrations_at_its_top": {"method": "r²SCAN+rVV10, harmonic, with imaginary wavenumbers written as negative", "moving_atoms": "C2H4O2", "zero_point_energy_less_the_reactants_eV": -0.21, "wavenumbers_per_cm": [3160, 3119, 3041, 1536, 1473, 1448, 1387, 1361, 1048, 1032, 944, 810, 738, 645, 602, 504, 221, 175, 91, 58, 53, 21, 16, -1002]}, "positions_Å": {"the saddle": "Cu59 7.54 1.47 12.25; Cu60 6.27 3.68 12.13; Cu64 8.81 3.67 12.13; C65 7.61 2.14 16.48; C66 7.66 2.51 15.02; O67 7.57 1.54 14.20; O68 7.75 3.73 14.73; H69 8.04 2.93 17.09; H70 8.12 1.20 16.65; H71 6.56 2.02 16.76; H72 7.55 4.14 13.30", "the path's end": "Cu59 7.52 1.42 12.22; Cu60 6.28 3.67 12.17; Cu61 7.54 5.82 12.19; Cu63 10.09 1.46 12.23; Cu64 8.80 3.69 12.15; C65 8.80 1.56 16.26; C66 8.79 1.50 14.76; O67 7.67 1.38 14.18; O68 9.91 1.57 14.18; H69 9.15 2.55 16.56; H70 9.52 0.84 16.65; H71 7.81 1.38 16.67; H72 7.55 4.39 13.13"}}, {"sort": "scission of one of its C–H bonds", "equation": "AcOH → C₂H₃O₂* + H*, by C–H scission", "reacting_bonds": {"where_the_path's_search_began": "at a C bonded to one C and three H, over one Cu atom", "bonds_to_break": ["C65–H70"], "pairs_that_the_search_drew_together": ["H70–Cu60", "C65–Cu60"]}, "outcome": "One saddle was found on the path.", "values": [{"quantity": "barrier, from the bound molecule to the highest saddle", "eV": {"r²SCAN+rVV10": 1.3, "optB88-vdW": 1.45, "rev-vdW-DF2": 1.38, "RPBE": 1.73}, "agreement": "The slab's 3 methods with dispersion span 0.15 eV, or 12% of r²SCAN+rVV10's value."}, {"quantity": "energy of the highest saddle, from the reactants apart", "eV": {"r²SCAN+rVV10": 0.63, "optB88-vdW": 0.92, "rev-vdW-DF2": 0.91, "RPBE": 1.86}, "agreement": "The slab's 3 methods with dispersion agree on the sign, and span 0.29 eV, or 46% of r²SCAN+rVV10's value. RPBE, without dispersion, has the same sign as r²SCAN+rVV10."}, {"quantity": "reaction energy with all the products on the surface, from the reactants apart", "eV": {"r²SCAN+rVV10": -0.23, "optB88-vdW": 0.25, "rev-vdW-DF2": 0.23, "RPBE": 1.26}, "agreement": "The slab's 3 methods with dispersion disagree on the sign, and span 0.48 eV, or 209% of r²SCAN+rVV10's value. RPBE, without dispersion, has the opposite sign to r²SCAN+rVV10."}], "states": [{"state": "the saddle", "is": "a saddle", "energy_eV": 0.63, "lengths_Å": {"C65–H70": 1.74, "H70–Cu60": 1.67, "C65–Cu60": 2.35}, "imaginary_wavenumber_per_cm": 887, "bonded_neighbours_Å": {"Cu60": "H70 1.67, C65 2.35, 9 Cu at 2.51 to 2.59", "C65": "H71 1.08, H69 1.09, C66 1.42, Cu60 2.35", "H70": "Cu60 1.67, Cu59 1.85"}, "bader_charges_e": {"Cu60": 0.15, "C65": -0.14, "H70": -0.11, "sum over the atoms from the gas": -0.43}, "work_function_eV": 4.39, "dipole_e_Å": 0.27, "other_bonds_since_the_reactants": "Cu56–O67 and Cu59–H70 formed"}, {"state": "the path's end", "is": "a minimum", "energy_eV": -0.23, "lengths_Å": {"C65–H70": 2.98, "H70–Cu60": 1.77, "C65–Cu60": 2.19}, "bonded_neighbours_Å": {"Cu60": "H70 1.77, C65 2.19, 9 Cu at 2.48 to 2.67", "C65": "H71 1.09, H69 1.11, C66 1.45, Cu60 2.19, Cu57 2.25", "H70": "Cu59 1.69, Cu55 1.72, Cu60 1.77"}, "bader_charges_e": {"Cu60": 0.21, "C65": -0.26, "H70": -0.31, "sum over the atoms from the gas": -0.77}, "work_function_eV": 4.29, "dipole_e_Å": 0.32, "other_bonds_since_the_reactants": "Cu55–H70, Cu56–O67, Cu57–C65 and Cu59–H70 formed"}]}], "rates": {"about": "Rates are by transition-state theory, from each named method's energies on r²SCAN+rVV10's structures, with a value for each temperature. The spread is the range of the methods' logarithms. rev-vdW-DF2 and optB88-vdW are close kin, so their agreement shows little. Gases are ideal, with their translation, rigid rotation, symmetry number and spin. Calculated vibrations are r²SCAN+rVV10's harmonic ones, of the whole molecule and of the surface's light atoms that it engages. A small imaginary one counts as real, and any under 50 cm⁻¹ is raised to that. Estimated vibrations come from a rule of ours, which turns a gas's rigid motions into soft vibrations and is fitted to calculated ones, so their prefactors are only typical ones. On 919 calculated states, most of them outside that fit, it misses the free energy's thermal part by 12% on average (about 13-fold in a rate at 280 °C), and by far more with bulky ligands, so it's shifted to match a like calculated state where there is one. Every site is taken to cover 0.2 nm², to match the calculated one, to ignore its neighbours and to trap each molecule that strikes it while it's empty. Desorption follows from that by detailed balance. “At once” marks a constant over kT/h, about 10¹³ s⁻¹, where this theory fails and no spread is given. A reaction's rate is how fast an unreacted site is converted for good, if that were its only reaction. A product can fall back until its by-product leaves, or until a further step uses it up, which is assumed to take a second. Only the time that a site spends unreacted is counted, so a rate can exceed that step's. An H atom that splits off an arriving molecule on a metal is assumed not to return. The rate includes the wait for a molecule, so it can't exceed the collisions, and methods that all reach that limit may still differ on the barrier. Tunnelling, other conformers and a weakly bound molecule's free gliding are left out, so the spread isn't the whole error. These are single steps on an ideal face, and not rates of growth.", "celsius": [150, 250, 350, 450], "gas_pressure_Pa": 10, "log10_collisions_with_a_site_per_second": [4.5, 4.5, 4.4, 4.4], "the_whole_molecule": {"vibrations": "calculated", "entropy_of_adsorption_J_per_mol_K_at_250_C_and_1_bar": -150, "desorption": {"log10_prefactor_per_second_at_250_C": 16.1, "arrhenius_activation_energy_eV_at_250_C": {"r²SCAN+rVV10": 0.59, "rev-vdW-DF2": 0.39, "optB88-vdW": 0.44}, "log10_rate_constant_per_second": {"r²SCAN+rVV10": [9.0, 10.4, 11.3, 11.9], "rev-vdW-DF2": [11.4, 12.3, 12.9, "at once"], "optB88-vdW": [10.8, 11.8, 12.5, 12.9], "spread": [2.4, 1.9, 1.6, null]}}, "log10_share_of_sites_taken_if_it_did_not_react": {"r²SCAN+rVV10": [-4.5, -5.9, -6.9, -7.5], "rev-vdW-DF2": [-6.9, -7.9, -8.5, -8.9], "optB88-vdW": [-6.3, -7.3, -8.0, -8.5], "spread": [2.4, 2.0, 1.6, 1.4]}}, "reactions": [{"equation": "AcOH → OAc* + H*, by O–H scission", "note": "By r²SCAN+rVV10 at 150 °C its H could return within a second, so its rate holds only if that H is carried off.", "vibrations": "calculated", "over_its_transition_state_from_the_bound_molecule": {"log10_prefactor_per_second_at_250_C": 13.1, "arrhenius_activation_energy_eV_at_250_C": {"r²SCAN+rVV10": 0.51, "rev-vdW-DF2": 0.54, "optB88-vdW": 0.55}, "log10_rate_constant_per_second": {"r²SCAN+rVV10": [7.0, 8.1, 8.9, 9.5], "rev-vdW-DF2": [6.7, 7.9, 8.7, 9.3], "optB88-vdW": [6.5, 7.8, 8.6, 9.2], "spread": [0.5, 0.3, 0.3, 0.3]}}, "log10_reverse_rate_constant_per_second": {"r²SCAN+rVV10": [0.5, 3.1, 4.8, 6.1], "rev-vdW-DF2": [3.0, 5.1, 6.6, 7.6], "optB88-vdW": [2.8, 4.9, 6.4, 7.4], "spread": [2.5, 2.0, 1.8, 1.5]}, "log10_chance_that_a_colliding_molecule_reacts_before_it_leaves": {"r²SCAN+rVV10": [-2.0, -2.3, -2.4, -2.4], "rev-vdW-DF2": [-4.7, -4.4, -4.2, -4.0], "optB88-vdW": [-4.3, -4.1, -3.9, -3.7], "spread": [2.7, 2.1, 1.8, 1.6]}, "log10_rate_per_site_per_second_if_it_were_the_only_reaction": {"r²SCAN+rVV10": [2.5, 2.2, 2.1, 2.0], "rev-vdW-DF2": [-0.2, 0.0, 0.2, 0.4], "optB88-vdW": [0.3, 0.4, 0.6, 0.7], "spread": [2.7, 2.2, 1.9, 1.6]}}, {"equation": "AcOH → C₂H₃O₂* + H*, by C–H scission", "note": "By r²SCAN+rVV10 at 150 °C its H could return within a second, so its rate holds only if that H is carried off.", "vibrations": "calculated and estimated", "over_its_transition_state_from_the_bound_molecule": {"log10_prefactor_per_second_at_250_C": 13.1, "log10_rate_constant_per_second": {"r²SCAN+rVV10": [-0.4, 2.2, 3.9, 5.2], "rev-vdW-DF2": [-1.3, 1.4, 3.3, 4.7], "optB88-vdW": [-2.1, 0.8, 2.8, 4.2], "spread": [1.7, 1.4, 1.1, 1.0]}}, "log10_rate_per_site_per_second_if_it_were_the_only_reaction": {"r²SCAN+rVV10": [-4.9, -3.7, -2.9, -2.3], "rev-vdW-DF2": [-8.2, -6.5, -5.2, -4.3], "optB88-vdW": [-8.3, -6.5, -5.3, -4.3], "spread": [3.4, 2.8, 2.4, 2.0]}}]}, "run_times": ["placing of the adsorbate's starts, by geometry alone: 2 s on 4 vCPUs (AMD EPYC).", "relaxations with a learned potential, and not DFT, 2 runs (72 atoms): 1 to 35 s each on one shared H100.", "anneals by molecular dynamics, and relaxations with a learned potential, and not DFT, 3 runs (72 atoms): 43 to 51 s each on one shared H100.", "search for poses with the learned potential PET-MAD-S 1.6.0 and D3 (72 atoms): 1,193 s on 16 vCPUs (AMD EPYC).", "r²SCAN+rVV10 relaxation, with the learned potential PET-MAD choosing the steps, 9 runs (64 to 72 atoms): 77 to 442 s each on 16 vCPUs (AMD EPYC).", "r²SCAN+rVV10 single point, with a search for lower electronic states, 10 runs (64 to 72 atoms): 531 to 1,026 s each on 16 vCPUs (AMD EPYC).", "r²SCAN+rVV10 relaxation of a molecule in the DFT code, with the learned potential PET-MAD choosing the steps (8 atoms): 23 s on 8 vCPUs (AMD EPYC).", "r²SCAN+rVV10 single point of a molecule in the DFT code, with a search for lower electronic states (8 atoms): 25 s on 8 vCPUs (AMD EPYC).", "search for the step's paths with the learned potential PET-MAD and D3(BJ), 2 runs (72 atoms): 1,118 to 1,337 s each on 16 vCPUs (AMD EPYC).", "r²SCAN+rVV10 search for saddles and their ends in the DFT code, with the learned potential PET-MAD choosing the steps, 2 runs (72 atoms): 2,492 to 2,573 s each on 16 vCPUs (AMD EPYC).", "rev-vdW-DF2 single point of a molecule in the DFT code, with a search for lower electronic states (8 atoms): 15 s on 8 vCPUs (AMD EPYC).", "optB88-vdW single point of a molecule in the DFT code, with a search for lower electronic states (8 atoms): 12 s on 8 vCPUs (AMD EPYC).", "RPBE single point of a molecule in the DFT code, with a search for lower electronic states (8 atoms): 7 s on 8 vCPUs (AMD EPYC).", "rev-vdW-DF2 single point, with a search for lower electronic states, 2 runs (64 to 72 atoms): 202 to 349 s each on 16 vCPUs (AMD EPYC).", "optB88-vdW single point, with a search for lower electronic states, 2 runs (64 to 72 atoms): 211 to 463 s each on 16 vCPUs (AMD EPYC).", "RPBE single point, with a search for lower electronic states, 2 runs (64 to 72 atoms): 207 to 329 s each on 16 vCPUs (AMD EPYC).", "rev-vdW-DF2 single points on 3 structures in the DFT code, with a search for lower electronic states, 2 runs (72 atoms): 983 to 1,043 s each on 16 vCPUs (AMD EPYC).", "optB88-vdW single points on 3 structures in the DFT code, with a search for lower electronic states, 2 runs (72 atoms): 943 to 981 s each on 16 vCPUs (AMD EPYC).", "RPBE single points on 3 structures in the DFT code, with a search for lower electronic states, 2 runs (72 atoms): 1,116 to 1,164 s each on 16 vCPUs (AMD EPYC).", "r²SCAN+rVV10 force constants by finite differences in the DFT code, 3 runs (72 atoms): 1,887 to 3,357 s each on 16 vCPUs (AMD EPYC).", "r²SCAN+rVV10 force constants by finite differences in the DFT code (8 atoms): 162 s on 8 vCPUs (AMD EPYC)."]}